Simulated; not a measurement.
{"material": "amorphous Al₁O₁.₂₉N₀.₁₄ on InP", "family": "amorphous insulators on silicon, germanium and other cubic channels", "design": {"channel": "InP", "host": "Al", "guest": null, "share": 0.1, "nitrogen": 0.1}, "what": "one periodic stack of amorphous Al₁O₁.₂₉N₀.₁₄ and InP(001), with two interfaces", "formula": "Al72In48N12O102P40", "method": "A stack is periodic, with two abrupt interfaces on InP(001), and has no native oxide, interlayer, hydrogen or fixed charge. Both of the channel's faces end in In. The insulator has just enough extra anions to take the electrons of the faces' cut bonds. The insulator was melted and quenched between the faces by the learned potential PET-MAD, with every mass set to 25 u, under restraints that keep the channel whole, its back bonds free of anions, the anions apart and the film unpolarised. Then r²SCAN relaxed it for up to about eight steps at one k-point, with the channel's inner planes held, and lined up the two sides by the potentials at their atoms. The insulator's edges are medians over 6 cells of the glass alone, which PET-MAD quenched and r²SCAN relaxed. They are from PBE0 with 1/ε∞ of exact exchange, in one snapshot of PET-MAD's zero-point and 300 K vibrations. The channel's edges are HSE06's at r²SCAN's lattice, with the valence edge raised as spin–orbit coupling raises r²SCAN's. The code is our DFT code, but for the channel's lattice and spin–orbit shift and the glass's ε∞, which are VASP's.", "check_against_measurements": {"summary": "This method failed its check, against internal photoemission from one group on 12 channels and photoemission from seven groups on silicon. Between channels, a change in the insulator's conduction edge over the channel's valence edge was 0.68 eV off (root mean square), where 0.5 was allowed and predicting no change gives 0.70. A change of insulator was 0.69 eV off for electrons, against 0.64, and 0.87 for holes, against 0.92. Without silica, both were about twice as far off as predicting no change. Against internal photoemission, the conduction edges of insulators other than silica lay 0.5 eV too low on silicon, on average, and 0.5 eV too high on germanium. Barriers for holes were 0.7 eV too high on average, and Al₂O₃'s and HfO₂'s on silicon 0.9 to 2.3 eV too high. Nine of the alloy channels weren't compared, SiGe among them. The channel's gap, which the barrier for electrons subtracts, is unchecked, as are the density, the permittivity and the bonds.", "properties": {}}, "caveats": ["The potential feels no long-range field, and it sets where the ions near the interface end up, and so the interface's dipole. Melting eight pairs again in r²SCAN moved their mean barriers by up to 0.7 eV, and the standard errors leave that out.", "A stack has a gap if r²SCAN gives it over 0.3 eV at its one k-point. The others are averaged in, and the mean is unsound if they are the majority.", "By our own rule, a cell is partly crystallised if its cations' strongest Bragg peak is over half a perfect crystal's. Glassy ones have 0.15 to 0.4 of it, and some lie between.", "The hybrid's gaps of these glasses can miss those of real films by about 2 eV either way. Silica's is 9.9 eV against a measured 8.9 (Afanas'ev and Stesmans, 2000)."], "against_photoemission": "This very pair wasn't compared. In the check's Al₂O₃ on InP, the insulator's conduction edge over the channel's valence edge is within 0.1 eV of one group's measured value, and the barrier for holes is 1.08 eV above what follows from that group's gap of the insulator. Nitrogen moves the valence edge, and this design may miss by another amount.", "this_stack": {"electron_barrier_ev": 2.587, "hole_barrier_ev": 2.565, "r2scan_gap_at_one_k_point_ev": 1.4}, "mean_of_all_stacks": {"electron_barrier_ev": 2.608, "hole_barrier_ev": 2.542, "percent_with_a_gap": 90.0}, "partly_crystallised": false, "strongest_bragg_peak_of_the_cations": 0.173, "mean_atom_of_the_channel_faces": {"bonds_to_insulator_anions": 2.438, "bonds_to_insulator_cations": 0.688, "bonds_along_the_face": 0.0, "share_with_under_four_bonds": 0.062}, "largest_force_left_ev_angstrom": 0.073, "quench_ps": 14.1, "structure_from_learned_potential": {"lattice_angstrom": [[11.81, 0.0, 0.0], [0.0, 11.81, 0.0], [0.0, 0.0, 32.432]], "sites_fractional": [["In", 0.0127, 0.9718, 0.4654], ["In", 0.2765, 0.2794, 0.4616], ["In", 0.9974, 0.4976, 0.4452], ["In", 0.2479, 0.7267, 0.4483], ["In", 0.5417, 0.8845, 0.4906], ["In", 0.7623, 0.2458, 0.4389], ["In", 0.532, 0.5112, 0.4509], ["In", 0.7721, 0.7695, 0.443], ["P", 0.1324, 0.3692, 0.4097], ["P", 0.384, 0.1247, 0.4197], ["P", 0.1339, 0.877, 0.4079], ["P", 0.3901, 0.6201, 0.4067], ["P", 0.6258, 0.3693, 0.4038], ["P", 0.8926, 0.106, 0.4098], ["P", 0.6212, 0.8952, 0.4124], ["P", 0.8705, 0.6198, 0.4026], ["In", 0.0041, 0.2481, 0.3636], ["In", 0.2599, 0.0147, 0.3679], ["In", 0.0056, 0.7536, 0.3634], ["In", 0.2512, 0.4983, 0.3631], ["In", 0.4851, 0.2375, 0.3651], ["In", 0.7507, 0.0042, 0.3632], ["In", 0.5074, 0.7612, 0.3645], ["In", 0.7475, 0.4978, 0.3596], ["P", 0.125, 0.125, 0.3186], ["P", 0.375, 0.375, 0.3186], ["P", 0.125, 0.625, 0.3186], ["P", 0.375, 0.875, 0.3186], ["P", 0.625, 0.125, 0.3186], ["P", 0.875, 0.375, 0.3186], ["P", 0.625, 0.625, 0.3186], ["P", 0.875, 0.875, 0.3186], ["In", 0.0, 0.0, 0.2731], ["In", 0.25, 0.25, 0.2731], ["In", 0.0, 0.5, 0.2731], ["In", 0.25, 0.75, 0.2731], ["In", 0.5, 0.0, 0.2731], ["In", 0.75, 0.25, 0.2731], ["In", 0.5, 0.5, 0.2731], ["In", 0.75, 0.75, 0.2731], ["P", 0.125, 0.375, 0.2276], ["P", 0.375, 0.125, 0.2276], ["P", 0.125, 0.875, 0.2276], ["P", 0.375, 0.625, 0.2276], ["P", 0.625, 0.375, 0.2276], ["P", 0.875, 0.125, 0.2276], ["P", 0.625, 0.875, 0.2276], ["P", 0.875, 0.625, 0.2276], ["In", 0.0, 0.25, 0.1821], ["In", 0.25, 0.0, 0.1821], ["In", 0.0, 0.75, 0.1821], ["In", 0.25, 0.5, 0.1821], ["In", 0.5, 0.25, 0.1821], ["In", 0.75, 0.0, 0.1821], ["In", 0.5, 0.75, 0.1821], ["In", 0.75, 0.5, 0.1821], ["P", 0.125, 0.125, 0.1366], ["P", 0.375, 0.375, 0.1366], ["P", 0.125, 0.625, 0.1366], ["P", 0.375, 0.875, 0.1366], ["P", 0.625, 0.125, 0.1366], ["P", 0.875, 0.375, 0.1366], ["P", 0.625, 0.625, 0.1366], ["P", 0.875, 0.875, 0.1366], ["In", 0.9982, 0.0024, 0.0919], ["In", 0.2513, 0.2559, 0.0903], ["In", 0.993, 0.5095, 0.0902], ["In", 0.2485, 0.7507, 0.0918], ["In", 0.4944, 0.0052, 0.0904], ["In", 0.7435, 0.2565, 0.0905], ["In", 0.4974, 0.5007, 0.0865], ["In", 0.7471, 0.7505, 0.0906], ["P", 0.131, 0.3924, 0.0458], ["P", 0.3734, 0.1325, 0.0428], ["P", 0.1123, 0.8667, 0.0482], ["P", 0.3698, 0.6383, 0.043], ["P", 0.6194, 0.3658, 0.0388], ["P", 0.8807, 0.137, 0.0477], ["P", 0.6203, 0.8769, 0.0455], ["P", 0.8692, 0.6342, 0.0419], ["In", 0.9921, 0.2825, 0.0053], ["In", 0.2268, 0.0051, 0.0072], ["In", 0.9887, 0.7674, 0.9932], ["In", 0.2166, 0.5433, 0.9974], ["In", 0.5247, 0.1979, 0.9881], ["In", 0.764, 0.9938, 0.008], ["In", 0.4796, 0.7851, 0.9954], ["In", 0.7607, 0.4899, 0.9983], ["O", 0.9542, 0.7569, 0.9171], ["O", 0.0952, 0.6359, 0.4605], ["O", 0.2841, 0.878, 0.9063], ["O", 0.4067, 0.9823, 0.5162], ["O", 0.4177, 0.9931, 0.6926], ["Al", 0.0332, 0.7281, 0.4967], ["O", 0.007, 0.2227, 0.6908], ["O", 0.993, 0.2455, 0.9429], ["O", 0.6776, 0.1204, 0.8806], ["O", 0.4368, 0.9955, 0.6064], ["Al", 0.9423, 0.7649, 0.7332], ["O", 0.214, 0.6469, 0.6985], ["O", 0.8151, 0.4435, 0.573], ["Al", 0.657, 0.6311, 0.5214], ["Al", 0.5599, 0.2424, 0.5647], ["Al", 0.7438, 0.4043, 0.5255], ["Al", 0.5991, 0.865, 0.8833], ["N", 0.9094, 0.8205, 0.4838], ["Al", 0.2831, 0.2772, 0.5628], ["Al", 0.0409, 0.6385, 0.9128], ["O", 0.6089, 0.7128, 0.8797], ["O", 0.1177, 0.7487, 0.6195], ["Al", 0.9535, 0.4544, 0.8451], ["Al", 0.5821, 0.0163, 0.7995], ["O", 0.7642, 0.3059, 0.9284], ["Al", 0.4613, 0.4245, 0.5296], ["Al", 0.3139, 0.5484, 0.679], ["O", 0.4709, 0.2554, 0.8595], ["Al", 0.4179, 0.0749, 0.5586], ["Al", 0.7376, 0.8931, 0.7513], ["Al", 0.9103, 0.3622, 0.9234], ["O", 0.7982, 0.2521, 0.6431], ["Al", 0.374, 0.9613, 0.8205], ["O", 0.9523, 0.4555, 0.5058], ["O", 0.5943, 0.5909, 0.7178], ["O", 0.0964, 0.6408, 0.9639], ["Al", 0.7029, 0.7019, 0.7037], ["O", 0.699, 0.5116, 0.4915], ["Al", 0.7853, 0.9175, 0.6517], ["O", 0.6742, 0.6642, 0.6457], ["O", 0.2663, 0.1709, 0.704], ["O", 0.6725, 0.3795, 0.7667], ["Al", 0.5297, 0.7029, 0.6323], ["N", 0.7786, 0.6784, 0.5526], ["Al", 0.6881, 0.0102, 0.5675], ["O", 0.6285, 0.9979, 0.7452], ["Al", 0.2061, 0.1465, 0.8675], ["Al", 0.3465, 0.4666, 0.7683], ["N", 0.6763, 0.3742, 0.8556], ["O", 0.8618, 0.4209, 0.7179], ["N", 0.1733, 0.276, 0.5192], ["O", 0.9887, 0.395, 0.6425], ["Al", 0.8784, 0.1581, 0.6822], ["Al", 0.5373, 0.9822, 0.6485], ["O", 0.6763, 0.1114, 0.9708], ["O", 0.057, 0.0918, 0.5815], ["O", 0.6451, 0.5821, 0.8066], ["Al", 0.3935, 0.8384, 0.6974], ["Al", 0.6215, 0.2312, 0.8507], ["Al", 0.9908, 0.3662, 0.6974], ["Al", 0.7826, 0.6796, 0.6094], ["O", 0.4598, 0.6622, 0.8076], ["Al", 0.717, 0.4546, 0.8112], ["O", 0.4722, 0.2258, 0.7362], ["Al", 0.7451, 0.3334, 0.7235], ["O", 0.7348, 0.9819, 0.8075], ["O", 0.3201, 0.7934, 0.6492], ["Al", 0.4123, 0.6926, 0.541], ["N", 0.2874, 0.8327, 0.8169], ["O", 0.5675, 0.276, 0.6142], ["O", 0.0687, 0.467, 0.5723], ["O", 0.8696, 0.0797, 0.9096], ["Al", 0.9146, 0.5393, 0.7487], ["Al", 0.4232, 0.5366, 0.9307], ["O", 0.4244, 0.7445, 0.7384], ["O", 0.2673, 0.2489, 0.898], ["Al", 0.7483, 0.158, 0.927], ["N", 0.6232, 0.1723, 0.7997], ["O", 0.5994, 0.3626, 0.537], ["N", 0.4881, 0.7611, 0.5816], ["Al", 0.4075, 0.2201, 0.9079], ["O", 0.1752, 0.0097, 0.4986], ["Al", 0.2625, 0.0283, 0.6935], ["O", 0.8853, 0.0319, 0.6478], ["O", 0.1641, 0.7936, 0.508], ["Al", 0.2735, 0.903, 0.5165], ["O", 0.3575, 0.9062, 0.9835], ["Al", 0.93, 0.0244, 0.5938], ["O", 0.7393, 0.8529, 0.6953], ["Al", 0.1746, 0.1241, 0.6135], ["O", 0.4991, 0.6455, 0.9543], ["O", 0.5232, 0.8807, 0.9287], ["Al", 0.3346, 0.2823, 0.7248], ["Al", 0.392, 0.9496, 0.9328], ["O", 0.2648, 0.1143, 0.5681], ["Al", 0.981, 0.7297, 0.6383], ["O", 0.6724, 0.9613, 0.6187], ["N", 0.4443, 0.5698, 0.6447], ["O", 0.2411, 0.8837, 0.711], ["O", 0.5247, 0.9326, 0.8416], ["Al", 0.7676, 0.1258, 0.7803], ["O", 0.7505, 0.8988, 0.8866], ["Al", 0.1211, 0.4093, 0.6184], ["O", 0.0277, 0.775, 0.6876], ["O", 0.8115, 0.0982, 0.5678], ["O", 0.2858, 0.6355, 0.5647], ["O", 0.1917, 0.2785, 0.6092], ["Al", 0.6422, 0.2392, 0.6563], ["Al", 0.8784, 0.1831, 0.5313], ["O", 0.5222, 0.8307, 0.6638], ["O", 0.8851, 0.883, 0.7545], ["O", 0.1216, 0.2221, 0.8264], ["Al", 0.79, 0.0283, 0.8595], ["O", 0.2838, 0.4346, 0.8421], ["O", 0.9857, 0.119, 0.5033], ["Al", 0.5266, 0.4822, 0.6881], ["Al", 0.878, 0.3423, 0.6088], ["O", 0.4199, 0.2293, 0.5453], ["Al", 0.9871, 0.1885, 0.8493], ["Al", 0.6405, 0.3935, 0.9105], ["Al", 0.5077, 0.076, 0.7268], ["Al", 0.0119, 0.0995, 0.9317], ["O", 0.0693, 0.0953, 0.8816], ["O", 0.0157, 0.6582, 0.7622], ["O", 0.408, 0.4026, 0.48], ["Al", 0.048, 0.3652, 0.5336], ["O", 0.8659, 0.4888, 0.8015], ["O", 0.4242, 0.0982, 0.9375], ["N", 0.2534, 0.5911, 0.7811], ["O", 0.1898, 0.0186, 0.6478], ["O", 0.9158, 0.6069, 0.6168], ["Al", 0.1389, 0.5951, 0.7422], ["N", 0.3822, 0.4409, 0.7126], ["O", 0.6251, 0.7224, 0.4804], ["Al", 0.5626, 0.6635, 0.7661], ["O", 0.9653, 0.5158, 0.8949], ["O", 0.0286, 0.6733, 0.5469], ["Al", 0.126, 0.1199, 0.5307], ["Al", 0.6342, 0.6546, 0.9303], ["O", 0.5856, 0.1087, 0.6746], ["O", 0.5196, 0.3093, 0.9349], ["O", 0.0598, 0.474, 0.7263], ["N", 0.7878, 0.1835, 0.7274], ["O", 0.6989, 0.9105, 0.5275], ["Al", 0.8279, 0.8256, 0.5346], ["O", 0.2298, 0.4955, 0.6367], ["O", 0.9491, 0.2794, 0.5639], ["Al", 0.9361, 0.5593, 0.5636], ["O", 0.6634, 0.7645, 0.7561], ["Al", 0.1803, 0.7861, 0.6727], ["O", 0.5782, 0.0991, 0.5536], ["O", 0.6299, 0.3655, 0.6872], ["Al", 0.8269, 0.8283, 0.9279], ["Al", 0.4298, 0.3975, 0.8497], ["O", 0.7853, 0.2708, 0.5026], ["O", 0.8799, 0.9059, 0.9713], ["O", 0.5043, 0.5741, 0.527], ["Al", 0.2351, 0.8017, 0.8667], ["O", 0.8721, 0.1272, 0.8239], ["O", 0.3558, 0.4178, 0.5684], ["O", 0.31, 0.0633, 0.8492], ["O", 0.6834, 0.5151, 0.9386], ["O", 0.9183, 0.9032, 0.5656], ["O", 0.2565, 0.3415, 0.7677], ["O", 0.2967, 0.4909, 0.9462], ["O", 0.937, 0.32, 0.8679], ["O", 0.8412, 0.6511, 0.7194], ["O", 0.4631, 0.4041, 0.7955], ["Al", 0.5489, 0.6118, 0.847], ["Al", 0.3395, 0.535, 0.6015], ["Al", 0.3763, 0.8556, 0.6037], ["O", 0.1021, 0.0546, 0.969], ["O", 0.9096, 0.4233, 0.9746], ["Al", 0.1656, 0.7364, 0.5671], ["Al", 0.34, 0.7257, 0.7834], ["O", 0.2611, 0.8617, 0.5691], ["O", 0.0864, 0.4635, 0.8212], ["O", 0.1593, 0.665, 0.872], ["O", 0.377, 0.7786, 0.4964], ["Al", 0.1833, 0.3475, 0.814], ["N", 0.4886, 0.507, 0.8822], ["Al", 0.1981, 0.5604, 0.8341], ["O", 0.7294, 0.7423, 0.9522], ["O", 0.4403, 0.0213, 0.7762], ["O", 0.8532, 0.8015, 0.6296], ["Al", 0.5521, 0.2919, 0.7753]]}, "structure_after_r2scan": {"lattice_angstrom": [[11.81, 0.0, 0.0], [0.0, 11.81, 0.0], [0.0, 0.0, 32.432]], "sites_fractional": [["In", 0.0118, 0.9644, 0.4666], ["In", 0.2762, 0.2723, 0.4627], ["In", 0.9975, 0.4933, 0.4469], ["In", 0.2476, 0.7208, 0.4493], ["In", 0.5424, 0.8743, 0.4922], ["In", 0.7606, 0.24, 0.4404], ["In", 0.5305, 0.5043, 0.4525], ["In", 0.7723, 0.7646, 0.4444], ["P", 0.1326, 0.365, 0.4108], ["P", 0.3838, 0.1201, 0.4203], ["P", 0.1343, 0.8726, 0.4092], ["P", 0.3911, 0.6156, 0.4076], ["P", 0.6259, 0.3653, 0.4049], ["P", 0.8932, 0.1024, 0.411], ["P", 0.6221, 0.8922, 0.4142], ["P", 0.8701, 0.6151, 0.4037], ["In", 0.0023, 0.2463, 0.364], ["In", 0.2586, 0.0121, 0.368], ["In", 0.0041, 0.7514, 0.364], ["In", 0.2498, 0.4966, 0.3637], ["In", 0.4834, 0.2351, 0.3654], ["In", 0.7498, 0.003, 0.3637], ["In", 0.5071, 0.7594, 0.3654], ["In", 0.7454, 0.4954, 0.36], ["P", 0.125, 0.125, 0.3186], ["P", 0.375, 0.375, 0.3186], ["P", 0.125, 0.625, 0.3186], ["P", 0.375, 0.875, 0.3186], ["P", 0.625, 0.125, 0.3186], ["P", 0.875, 0.375, 0.3186], ["P", 0.625, 0.625, 0.3186], ["P", 0.875, 0.875, 0.3186], ["In", 0.0, 0.0, 0.2731], ["In", 0.25, 0.25, 0.2731], ["In", 0.0, 0.5, 0.2731], ["In", 0.25, 0.75, 0.2731], ["In", 0.5, 0.0, 0.2731], ["In", 0.75, 0.25, 0.2731], ["In", 0.5, 0.5, 0.2731], ["In", 0.75, 0.75, 0.2731], ["P", 0.125, 0.375, 0.2276], ["P", 0.375, 0.125, 0.2276], ["P", 0.125, 0.875, 0.2276], ["P", 0.375, 0.625, 0.2276], ["P", 0.625, 0.375, 0.2276], ["P", 0.875, 0.125, 0.2276], ["P", 0.625, 0.875, 0.2276], ["P", 0.875, 0.625, 0.2276], ["In", 0.0, 0.25, 0.1821], ["In", 0.25, 0.0, 0.1821], ["In", 0.0, 0.75, 0.1821], ["In", 0.25, 0.5, 0.1821], ["In", 0.5, 0.25, 0.1821], ["In", 0.75, 0.0, 0.1821], ["In", 0.5, 0.75, 0.1821], ["In", 0.75, 0.5, 0.1821], ["P", 0.125, 0.125, 0.1366], ["P", 0.375, 0.375, 0.1366], ["P", 0.125, 0.625, 0.1366], ["P", 0.375, 0.875, 0.1366], ["P", 0.625, 0.125, 0.1366], ["P", 0.875, 0.375, 0.1366], ["P", 0.625, 0.625, 0.1366], ["P", 0.875, 0.875, 0.1366], ["In", 0.9996, 0.0007, 0.092], ["In", 0.2526, 0.2542, 0.0907], ["In", 0.9938, 0.5078, 0.0903], ["In", 0.2505, 0.7485, 0.0919], ["In", 0.4949, 0.0039, 0.0904], ["In", 0.7439, 0.2557, 0.0906], ["In", 0.4986, 0.4986, 0.087], ["In", 0.7486, 0.7489, 0.0906], ["P", 0.1324, 0.3898, 0.0467], ["P", 0.3738, 0.1311, 0.0432], ["P", 0.1125, 0.8628, 0.0488], ["P", 0.3721, 0.6351, 0.0436], ["P", 0.619, 0.3643, 0.0392], ["P", 0.8815, 0.1348, 0.0484], ["P", 0.6201, 0.874, 0.0462], ["P", 0.8708, 0.6315, 0.0423], ["In", 0.9948, 0.2779, 0.006], ["In", 0.228, 0.0014, 0.0085], ["In", 0.9914, 0.7622, 0.994], ["In", 0.2188, 0.5386, 0.9985], ["In", 0.527, 0.196, 0.99], ["In", 0.7659, 0.9898, 0.0095], ["In", 0.482, 0.78, 0.9958], ["In", 0.7633, 0.486, 0.999], ["O", 0.9526, 0.7473, 0.9198], ["O", 0.0958, 0.6306, 0.4619], ["O", 0.2821, 0.869, 0.9091], ["O", 0.4086, 0.972, 0.5181], ["O", 0.4201, 0.9812, 0.6941], ["Al", 0.0333, 0.7209, 0.4984], ["O", 0.0078, 0.2124, 0.6934], ["O", 0.9951, 0.2419, 0.9438], ["O", 0.6784, 0.1136, 0.8828], ["O", 0.4388, 0.9842, 0.6082], ["Al", 0.9434, 0.7541, 0.7344], ["O", 0.2165, 0.6352, 0.7001], ["O", 0.8158, 0.432, 0.5749], ["Al", 0.6579, 0.6222, 0.5224], ["Al", 0.5601, 0.2328, 0.5669], ["Al", 0.742, 0.3953, 0.5277], ["Al", 0.5991, 0.8568, 0.8849], ["N", 0.9093, 0.8129, 0.486], ["Al", 0.285, 0.2663, 0.5642], ["Al", 0.0405, 0.6294, 0.9145], ["O", 0.6102, 0.705, 0.8811], ["O", 0.1205, 0.7371, 0.621], ["Al", 0.9546, 0.4454, 0.8462], ["Al", 0.583, 0.0064, 0.8012], ["O", 0.7647, 0.3009, 0.9302], ["Al", 0.4616, 0.4155, 0.5309], ["Al", 0.316, 0.5364, 0.6803], ["O", 0.4718, 0.247, 0.8616], ["Al", 0.4202, 0.0641, 0.5604], ["Al", 0.7386, 0.8824, 0.7523], ["Al", 0.9105, 0.3575, 0.9244], ["O", 0.7998, 0.2418, 0.6449], ["Al", 0.3747, 0.9508, 0.8219], ["O", 0.9575, 0.4522, 0.5089], ["O", 0.5958, 0.5798, 0.7191], ["O", 0.0978, 0.6337, 0.9652], ["Al", 0.7039, 0.6919, 0.7045], ["O", 0.6999, 0.5016, 0.4934], ["Al", 0.7883, 0.9047, 0.6525], ["O", 0.676, 0.6524, 0.647], ["O", 0.2683, 0.1579, 0.707], ["O", 0.6746, 0.3689, 0.7681], ["Al", 0.5316, 0.691, 0.6332], ["N", 0.7774, 0.6698, 0.5543], ["Al", 0.6916, 0.0015, 0.5689], ["O", 0.6305, 0.9882, 0.7471], ["Al", 0.2069, 0.137, 0.8688], ["Al", 0.3486, 0.4563, 0.7694], ["N", 0.6767, 0.3653, 0.8568], ["O", 0.8631, 0.4113, 0.7189], ["N", 0.1754, 0.2659, 0.5208], ["O", 0.9914, 0.3833, 0.6439], ["Al", 0.8799, 0.1469, 0.6844], ["Al", 0.5406, 0.97, 0.6498], ["O", 0.6772, 0.1082, 0.973], ["O", 0.0587, 0.0806, 0.5831], ["O", 0.6488, 0.5732, 0.8082], ["Al", 0.3959, 0.8267, 0.6987], ["Al", 0.6222, 0.2225, 0.8521], ["Al", 0.9922, 0.3562, 0.6987], ["Al", 0.7856, 0.6659, 0.6105], ["O", 0.4619, 0.6507, 0.809], ["Al", 0.7188, 0.4445, 0.8122], ["O", 0.4744, 0.2145, 0.7375], ["Al", 0.7473, 0.3231, 0.725], ["O", 0.7351, 0.9724, 0.81], ["O", 0.3223, 0.7831, 0.6508], ["Al", 0.4121, 0.6828, 0.542], ["N", 0.2901, 0.8206, 0.8193], ["O", 0.5652, 0.2651, 0.6166], ["O", 0.0741, 0.4562, 0.5742], ["O", 0.8699, 0.0734, 0.9125], ["Al", 0.916, 0.5291, 0.7498], ["Al", 0.4244, 0.5277, 0.932], ["O", 0.4267, 0.7342, 0.7402], ["O", 0.2675, 0.2375, 0.9002], ["Al", 0.7491, 0.1533, 0.9289], ["N", 0.6242, 0.1625, 0.8014], ["O", 0.5987, 0.354, 0.5397], ["N", 0.4883, 0.7491, 0.583], ["Al", 0.4084, 0.2118, 0.9098], ["O", 0.1768, 0.0004, 0.5002], ["Al", 0.2648, 0.0161, 0.6951], ["O", 0.8866, 0.0212, 0.6498], ["O", 0.1641, 0.7852, 0.5105], ["Al", 0.2742, 0.8939, 0.5182], ["O", 0.3591, 0.9018, 0.9858], ["Al", 0.93, 0.0171, 0.5955], ["O", 0.7403, 0.8436, 0.6966], ["Al", 0.1771, 0.1116, 0.6147], ["O", 0.4995, 0.6364, 0.956], ["O", 0.5221, 0.8712, 0.9303], ["Al", 0.3369, 0.2711, 0.7263], ["Al", 0.3919, 0.9427, 0.9345], ["O", 0.2666, 0.103, 0.5696], ["Al", 0.9843, 0.7159, 0.6397], ["O", 0.6752, 0.9496, 0.6199], ["N", 0.4463, 0.5577, 0.646], ["O", 0.2432, 0.8721, 0.7129], ["O", 0.5247, 0.9239, 0.8435], ["Al", 0.7684, 0.1155, 0.782], ["O", 0.7496, 0.8918, 0.8894], ["Al", 0.124, 0.3969, 0.6201], ["O", 0.0303, 0.7627, 0.6892], ["O", 0.8128, 0.0929, 0.5696], ["O", 0.2862, 0.6246, 0.5659], ["O", 0.1951, 0.2662, 0.611], ["Al", 0.6437, 0.2278, 0.6577], ["Al", 0.8804, 0.1763, 0.5327], ["O", 0.5247, 0.8187, 0.6652], ["O", 0.8857, 0.871, 0.7565], ["O", 0.1232, 0.2131, 0.828], ["Al", 0.7898, 0.0204, 0.8617], ["O", 0.2859, 0.425, 0.844], ["O", 0.9871, 0.1102, 0.5052], ["Al", 0.5288, 0.4711, 0.6889], ["Al", 0.88, 0.3318, 0.6104], ["O", 0.4211, 0.2181, 0.5473], ["Al", 0.9884, 0.1798, 0.8507], ["Al", 0.6398, 0.3878, 0.9113], ["Al", 0.5096, 0.0649, 0.728], ["Al", 0.0123, 0.0956, 0.9334], ["O", 0.0701, 0.0871, 0.8836], ["O", 0.0167, 0.6479, 0.7638], ["O", 0.4081, 0.3935, 0.4815], ["Al", 0.0518, 0.3565, 0.535], ["O", 0.8677, 0.4786, 0.8026], ["O", 0.4252, 0.0903, 0.9395], ["N", 0.2548, 0.5807, 0.7827], ["O", 0.1924, 0.0074, 0.6494], ["O", 0.9192, 0.5938, 0.6174], ["Al", 0.14, 0.5847, 0.7437], ["N", 0.3848, 0.4291, 0.714], ["O", 0.6257, 0.714, 0.4817], ["Al", 0.5643, 0.6529, 0.7672], ["O", 0.9645, 0.5067, 0.8965], ["O", 0.0301, 0.664, 0.5484], ["Al", 0.1276, 0.1101, 0.532], ["Al", 0.634, 0.647, 0.9317], ["O", 0.5885, 0.0965, 0.676], ["O", 0.5195, 0.3036, 0.9366], ["O", 0.0613, 0.463, 0.7282], ["N", 0.7904, 0.1739, 0.7297], ["O", 0.6981, 0.9021, 0.5288], ["Al", 0.8261, 0.8157, 0.5363], ["O", 0.232, 0.4837, 0.6384], ["O", 0.9533, 0.2705, 0.5656], ["Al", 0.9422, 0.5464, 0.5639], ["O", 0.6646, 0.7539, 0.7571], ["Al", 0.1827, 0.7746, 0.6741], ["O", 0.5802, 0.0897, 0.556], ["O", 0.6319, 0.3542, 0.6887], ["Al", 0.8253, 0.8199, 0.9304], ["Al", 0.4324, 0.3889, 0.8507], ["O", 0.7871, 0.2641, 0.5044], ["O", 0.8789, 0.8974, 0.9737], ["O", 0.5046, 0.5647, 0.5277], ["Al", 0.2371, 0.7918, 0.869], ["O", 0.873, 0.1169, 0.8261], ["O", 0.3572, 0.4071, 0.57], ["O", 0.3093, 0.0512, 0.8509], ["O", 0.6845, 0.5084, 0.9397], ["O", 0.9104, 0.8953, 0.5686], ["O", 0.2597, 0.3306, 0.7694], ["O", 0.2986, 0.4815, 0.9479], ["O", 0.9379, 0.3114, 0.8691], ["O", 0.8424, 0.6409, 0.7206], ["O", 0.4651, 0.3941, 0.7968], ["Al", 0.5524, 0.6028, 0.8482], ["Al", 0.3409, 0.5247, 0.6029], ["Al", 0.3782, 0.8445, 0.6051], ["O", 0.0967, 0.0519, 0.9729], ["O", 0.9113, 0.4183, 0.976], ["Al", 0.1671, 0.7269, 0.5682], ["Al", 0.342, 0.7148, 0.785], ["O", 0.2631, 0.8516, 0.5709], ["O", 0.0883, 0.4539, 0.8232], ["O", 0.1594, 0.6555, 0.8739], ["O", 0.3764, 0.7696, 0.498], ["Al", 0.1852, 0.3383, 0.8154], ["N", 0.4924, 0.4979, 0.8839], ["Al", 0.1998, 0.5506, 0.8357], ["O", 0.7269, 0.735, 0.955], ["O", 0.4415, 0.0107, 0.7778], ["O", 0.8558, 0.7864, 0.6323], ["Al", 0.554, 0.2819, 0.7761]]}, "definitions": "The barrier for holes is the channel's valence edge less the insulator's, and that for electrons is the insulator's conduction edge less the channel's. By our own rule, the glass's valence edge passes over one filled level for every 20 anions, which in oxides usually puts it 0.2 to 0.7 eV under the highest, and with nitrogen can put it further. Its conduction edge passes over up to as many empty levels that are spread over fewer than ten atoms.", "run_times": ["r²SCAN and HSE06 on the channel's crystal in our DFT code (8 atoms): 28 s on 16 vCPUs (AMD EPYC).", "melt, quench and vibrations of the glass with PET-MAD, 6 runs (124 atoms): 1,336 to 3,092 s each on 4 vCPUs (AMD EPYC, Intel Xeon).", "r²SCAN relaxation of the glass in our DFT code, 6 runs (124 atoms): 96 to 401 s each on 16 vCPUs (AMD EPYC, Intel Xeon).", "levels of the glass in our DFT code, once with HSE06 and twice with dielectric-dependent PBE0, 6 runs (124 atoms): 102 to 258 s each on 16 vCPUs (AMD EPYC, Intel Xeon).", "melt and quench of the insulator on the channel with PET-MAD, 10 runs (274 atoms): 661 to 2,540 s each on 16 vCPUs (AMD EPYC, Intel Xeon).", "r²SCAN relaxation of the stack in our DFT code, 10 runs (274 atoms): 123 to 276 s each on 16 vCPUs (AMD EPYC, Intel Xeon)."]}